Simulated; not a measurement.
{"formula": "Tl2SrNpS4", "space_group": "P2/m", "property": "Mössbauer parameters", "of": {"nucleus": "237Np"}, "method": {"name": "r²SCAN+rVV10", "program": "dft", "known_error": "In our tests its isomer shifts missed 6 measured ones by 6 mm/s on average, of a range of 92."}, "notes": ["The parameters are for atoms at rest. They are calculated with harder PAW data than usual. Velocities are for the γ ray of 59.54 keV. The coupling is eQVzz, for the ground level's tabulated quadrupole moment Q of +3886 mb (Stone, IAEA, INDC(NDS)-0833, 2021).", "The isomer shift is against NpAl₂, from the density at the nucleus by a straight line that is fitted to the measured shifts of 6 sites. So few sites, of which only one is in a metal, make the known error itself unsure. The one of Np(VI) was missed by 16 mm/s when it was left out of the fit. We haven't compared this nucleus's calculated couplings with measured ones.", "Spin–orbit coupling is left out, which can move the gradients at and beside Tl and Np. In our tests it moved some heavy elements' by next to nothing, and Bi's in Bi₂Se₃ by over half.", "The gradients are those of the magnetic state, whose order, uneven filling of the orbitals or slight distortion can give a site a gradient or an asymmetry that the structure's symmetry forbids.", "The remaining notes are on the crystal's structure and ground state.", "A partly filled 5f shell has several states in r²SCAN, and a calculation can end in one that is up to 0.1 eV per atom above the lowest, with another gap and another ranking of the magnetic orders.", "The ground state's moments on neptunium are the spins alone, without the orbital moments that spin–orbit coupling brings. The real moments on neptunium, and their order, may be quite different, or they may vanish.", "r²SCAN puts the filled 5f levels of neptunium too high and the empty ones too low, so the real gap may be much wider than r²SCAN's.", "r²SCAN+rVV10 can choose the wrong magnetic order, or give one to a crystal that really has none."], "values": {"sites": {"Np": {"isomer_shift_mm_per_s": -2, "quadrupole_coupling_mm_per_s": null}}}, "structure": {"cell": {"a": 7.21, "b": 4.143, "c": 7.751, "beta": 107.84}, "sites": [["Tl", "1a", 0, 0, 0], ["Tl", "1e", 0.5, 0.5, 0], ["Sr", "1f", 0, 0.5, 0.5], ["Np", "1g", 0.5, 0, 0.5], ["S", "2m", 0.2654, 0, 0.7061], ["S", "2n", 0.2863, 0.5, 0.2972]], "relaxed_in": "r²SCAN+rVV10", "starting_structure": "a calculated one from the Alexandria database"}, "ground_state": {"method": "r²SCAN+rVV10", "program": "dft", "energy_above_hull_meV_per_atom": 34, "magnetic_order": "antiferromagnetic"}, "notes_on_the_results": {"notes": ["At Np the calculation gives a quadrupole coupling eQVzz of +25.45 mm/s, from Vzz = +13.0 at 90° to its shortest bond (to S) and η = 0.40, with Vzz in 10²¹ V/m².", "No quadrupole coupling is given as a value, since the f shell may be partly filled, and this calculation can't be relied on for which of its orbitals are filled.", "No hyperfine field is given, since at Np it usually comes mostly from the 5f electrons' orbital moment, which needs spin–orbit coupling."]}, "run_times": {"this_property": ["r²SCAN+rVV10 single point with electric field gradients (16 atoms, 100 k-points, spin-polarised, 800 eV cutoff): 5.5 min on 16 vCPUs (Intel Xeon)."]}}